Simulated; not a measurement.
{"formula": "LaFe", "space_group": "Fmmm", "property": "relaxed structure and formation energy", "method": {"name": "r²SCAN+rVV10", "program": "dft", "known_error": "On compounds with a large volume per atom in our tests, it missed measured formation enthalpies by 0.06 eV per atom and volumes by 1.7% on average. Its competing phases and elements may have used any of our builds. Put on one zero, their energies agreed within 0.13 meV per atom in nine of ten, but about one magnetic run in fifty ended in another state."}, "notes": ["A learned potential took the relaxation's first steps, and DFT finished it. No distortion of lower symmetry was looked for, except any that an order of spins or orbitals brings, so the crystal may be unstable against one.", "The hull is built from a list of measured and predicted phases of these elements, in the same method. Most of those were relaxed by a learned potential and then loosely by DFT, which in a few left the potential's cell as it was.", "In our tests the cohesive energies of 22 transition metals missed by 0.4 eV per atom on average, and a compound carries its elements' errors in proportion.", "The states at the Fermi level are averaged over about 0.1 eV.", "r²SCAN puts the magnetic metals Cr, Fe and Co too low in energy beside many of their compounds, so one that has been made can seem unstable, most of all where that element is among its competing phases. In our tests, the formation energies of CoSb, Co₂P, Zr₂Co, HfCo₂, FeGe, FeSi and Cr₃Si lay about 0.1 to 0.2 eV per atom above measured ones, but those of Pt's alloys with Cr or Fe (CrPt₃, FePt, FePt₃ and Fe₃Pt) lay about as far below.", "r²SCAN+rVV10 can give a metal moments that are too large, or that the real one lacks, and can choose the wrong order."], "caution": "Some of these results are doubtful; see the notes after them.", "values": {"formation_energy_eV_per_atom": 0.228, "energy_above_hull_meV_per_atom": 228, "cohesive_energy_eV_per_atom": 4.35, "band_gap_eV": 0.0, "states_at_fermi_level_per_eV_per_atom": 0.72, "unenhanced_sommerfeld_coefficient_mJ_per_K2_per_mol_of_atoms": 1.69, "density_g_per_cm3": 6.2, "volume_Å3_per_atom": 26.08, "magnetic_order": "antiferromagnetic", "kind_of_order_is_decided_in_this_method": true, "net_moment_μB_per_formula_unit": 0.0, "dimensions_of_bonding": 3, "is_polar": false, "nearest_neighbours_Å": {"Fe–Fe": 2.33, "La–Fe": 2.97}, "neighbours": {"La": "6 Fe (2 at 2.97 and 4 at 3.08 Å) and 7 La (1 at 3.86, 2 at 3.98 and 4 at 4.02 Å)", "Fe": "3 Fe (1 at 2.33 and 2 at 2.38 Å) and 6 La (2 at 2.97 and 4 at 3.08 Å)"}, "lowest_mixture_of_other_formulas": [{"formula": "Fe", "share_of_atoms": 0.5}, {"formula": "La", "share_of_atoms": 0.5}], "energy_above_that_mixture_meV_per_atom": 228}, "structure": {"cell": {"a": 4.21, "b": 6.855, "c": 14.458}, "sites": [["La", "8i", 0, 0, 0.1333], ["Fe", "8h", 0, 0.3303, 0]], "relaxed_in": "r²SCAN+rVV10", "before_relaxation": {"source": "a calculated one from the Alexandria database", "space_group": "P6_3/mmc", "cell": {"a": 4.01, "c": 14.82}, "sites": [["La", "4f", "1/3", "2/3", 0.6198], ["Fe", "2b", 0, 0, 0.25], ["Fe", "2c", "1/3", "2/3", 0.25]]}}, "notes_on_the_results": {"notes": ["In a separate calculation of its elastic constants at 0 K, a strain lowered the structure's energy, so it came out mechanically unstable. These values are for it undistorted.", "The crystal's relaxation began in space group P6_3/mmc with 8 atoms in the primitive cell, and didn't keep that symmetry.", "The formation energy is relative to double hcp La and ferromagnetic bcc Fe.", "Another structure of this formula, one from Alexandria in space group R-3m, is level with the crystal, and has nearly the same volume.", "Against the structure on which the magnetic orders were first compared, the lowest one's relaxation strains the crystal by up to 3.2% and shifts atoms by up to 0.61 Å."]}, "run_times": {"relaxation_and_ground_state": ["The learned potential PET-OMat, first guess at the structure, which DFT may not use (8 atoms): 13 s on 4 vCPUs (AMD EPYC).", "r²SCAN+rVV10 single point, 16 runs: from 14 s (8 atoms, 300 k-points, light settings) to 2.1 min (8 atoms, 300 k-points, spin-polarised, light settings) on 4 vCPUs (Intel Xeon), summing to 13 min.", "r²SCAN+rVV10 single point, 21 runs (spin-polarised): from 10 s (16 atoms, 200 k-points, light settings) to 3.1 min (16 atoms, 392 k-points) on 16 vCPUs, summing to 13 min.", "r²SCAN+rVV10 relaxation, 11 runs (spin-polarised): from 11 s (8 atoms, 300 k-points, 6 steps) to 4.7 min (16 atoms, 96 k-points, 16 steps) on 16 vCPUs, summing to 17 min.", "r²SCAN+rVV10 single point, 2 runs (8 atoms, 300 k-points, spin-polarised, light settings): 76 s to 6.0 min each on 4 vCPUs (Intel Xeon).", "r²SCAN+rVV10 single point with band energies (8 atoms, 480 k-points, bands at 217 k-points, spin-polarised): 35 s on 16 vCPUs (Intel Xeon).", "Together these used 9.3 vCPU-hours."]}}